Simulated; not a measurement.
{"formula": "Nb3Au2", "space_group": "I4/mmm", "property": "surface energy and work function", "of": {"face": "(1 0 3)", "terminations": ["Nb, with Nb at 0.57 Å and Au at 1.14 Å beneath it as cut", "Nb, with Au at 0.57 Å beneath it as cut"]}, "method": {"name": "r²SCAN on a slab", "program": "dft", "known_error": "In our r²SCAN tests, work functions were 0.2 eV too low on average and up to 0.7 (37 faces of 16 crystals), and five elements' mean surface energies within 21% of measurement; compounds' are untested."}, "notes": ["The surface stress is rough: in our test on one face of a metal, it went from 0.8 to 1.9 N/m with the mesh and the thickness.", "The cut breaks 22.4 Nb–Au (2.84 to 3.06 Å), 22.4 Nb–Nb (2.85 to 3.40 Å) and 6.4 Au–Au (2.86 Å) bonds per nm², for the two new faces together.", "The slab's two sides differ, so its energy and stress are their means, and any pair of numbers is in the order of the terminations.", "The slab is bare and stoichiometric. A learned potential (PET-OMat) chose its cut and starting positions, from which r²SCAN relaxed it, with its middle held. A reconstruction may have been missed, and no other thickness was tried.", "The values leave out spin–orbit coupling."], "structure": {"cell": {"a": 3.403, "c": 15.275}, "sites": [["Nb", "2a", 0, 0, 0], ["Nb", "4e", 0, 0, 0.3999], ["Au", "4e", 0, 0, 0.1995]], "relaxed_in": "r²SCAN", "starting_structure": "a measured one from the Crystallography Open Database", "slab": {"atoms": 30, "thickness_A": 17.0, "surface_cell": {"a": 3.4, "b": 9.34, "gamma": 100.5}}}, "values": {"mean_surface_energy_J_per_m2": 2.1, "work_function_eV": [3.66, 4.07], "mean_tensile_surface_stress_averaged_over_directions_N_per_m": 1.9, "outer_atoms_move_out_from_slab_middle_A": [{"Nb": -0.25}, {"Nb": -0.33}]}, "ground_state": {"method": "r²SCAN", "program": "dft", "energy_above_hull_meV_per_atom": 0, "magnetic_order": "none"}, "notes_on_the_results": {"notes": ["Another cut of this face gives 2.08 J/m²."]}, "run_times": {"this_property": ["The learned potential PET-OMat, first guess at the structure, which DFT may not use (5 atoms): 10 s on 4 vCPUs (AMD EPYC).", "The learned potential PET-OMat, screening and relaxations of candidate slabs, 3 runs (at most 112 atoms): from 32 s (1 face) to 90 s (14 faces) on 16 vCPUs (AMD EPYC), summing to 2.8 min.", "r²SCAN relaxation in a fixed cell, 6 runs (cell with vacuum): from 16 s (10 atoms, 121 k-points, 3 steps) to 11 min (30 atoms, 44 k-points, 5 steps) on 16 vCPUs, summing to 43 min.", "r²SCAN single point, 4 runs: from 35 s (10 atoms, 256 k-points, cell with vacuum) to 1.8 min (5 atoms, 2,208 k-points) on 4 vCPUs (Intel Xeon), summing to 5.1 min.", "r²SCAN single point, 7 runs: from 25 s (10 atoms, 1,280 k-points) to 8.3 min (60 atoms, 48 k-points, cell with vacuum) on 16 vCPUs, summing to 24 min.", "Together these used 19 vCPU-hours.", "These runs were for 6 cuts of its faces together."]}}